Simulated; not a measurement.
{"formula": "Pd2Si3", "space_group": "P6_3/mmc", "property": "plasma frequency and Fermi velocity", "method": {"name": "r²SCAN", "program": "The DFT code and BoltzTraP2 26.3.1", "known_error": "In our tests on 28 metals, its plasma frequencies missed the measured ones by 13% in the median and were mostly too high, most of all in the magnets Fe and FeSn, at 1.7 and 2.6 times the measured."}, "notes": ["BoltzTraP2 interpolated the bands from 132 irreducible k-points. The sums over the Fermi surface are at 300 K, without spin–orbit coupling. The plasma frequency is Drude's, unscreened. All electrons are taken to have one mean free path λ, which isn't calculated. Correlations that make electrons heavier are left out."], "structure": {"cell": {"a": 3.851, "c": 12.252}, "sites": [["Pd", "4f", "1/3", "2/3", 0.1417], ["Si", "2b", 0, 0, 0.25], ["Si", "4f", "1/3", "2/3", 0.5564]], "relaxed_in": "r²SCAN", "starting_structure": "a calculated one from the Alexandria database"}, "values": {"plasma_frequency_eV": 6.47, "rms_fermi_velocity_1e5_m_per_s": 10.2, "resistivity_times_mean_free_path_1e-16_ohm_m2": 12.3, "lowest_plasma_frequency_eV": 6.02, "highest_plasma_frequency_eV": 6.69, "resistivity_times_mean_free_path_along_best_axis_1e-16_ohm_m2": 11.4, "resistivity_times_mean_free_path_along_worst_axis_1e-16_ohm_m2": 14.6}, "ground_state": {"method": "r²SCAN", "program": "dft", "energy_above_hull_meV_per_atom": 143, "magnetic_order": "none"}, "notes_on_the_results": {"notes": ["The plasma frequency is 6.69 eV in the ab plane and 6.02 along c, with a root mean square of 6.47. On their own k-mesh, these sums have 0.24 states per eV and atom at the Fermi level.", "The resistivity times λ is 11.4 × 10⁻¹⁶ Ω m² in the ab plane and 14.6 along c, with a harmonic mean of 12.3."]}, "run_times": {"this_property": ["r²SCAN single point with band energies (10 atoms, 400 k-points, bands at 57 k-points): 9 s on 4 vCPUs (AMD EPYC).", "r²SCAN single point with band energies, 2 runs (10 atoms, 400 k-points): 9 s (bands at 132 k-points) and 9 s (bands at 320 k-points) on 16 vCPUs (AMD EPYC).", "BoltzTraP2, band interpolation and Boltzmann transport, 2 runs (10 atoms, 9 bands): 15 s (57 irreducible k-points) and 17 s (132 irreducible k-points) on 4 vCPUs (Intel Xeon).", "Together these used 7.5 vCPU-minutes."]}}